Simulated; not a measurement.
{"formula": "CuTa2O6", "space_group": "P-1", "property": "magnetic ground state among collinear orders", "method": {"name": "r²SCAN", "program": "dft", "known_error": "On insulators without a U in our tests, it told rightly whether a magnet has a net moment or is an antiferromagnet in 124 of 135, missed measured ordered moments by 0.4 μB on average, and gave an order to 9 of 22 that really have none. Its competing phases and elements may have used one too. Put on one zero, their energies agreed within 0.13 meV per atom in nine of ten, but about one magnetic run in fifty ended in another state."}, "notes": ["The moments are spins alone, and a site's is that within a sphere whose radius is about 0.4 of its atom's shortest bond.", "A label such as O1 counts that element's sites, in the structure's order.", "The values with spin–orbit coupling rest on a further run, with no atom moved and the spins started along c. All the others leave it out."], "caution": "Some of these results are doubtful; see the notes after them.", "structure": {"cell": {"a": 3.85, "b": 5.157, "c": 6.447, "alpha": 67.7, "beta": 79.51, "gamma": 71}, "sites": [["Cu", "1a", 0, 0, 0], ["Ta", "2i", 0.1672, 0.2759, 0.3627], ["O", "2i", 0.0128, 0.6831, 0.2949], ["O", "2i", 0.241, 0.2029, 0.1032], ["O", "2i", 0.3141, 0.8219, 0.5727]], "relaxed_in": "r²SCAN", "starting_structure": "a calculated one from the Open Quantum Materials Database"}, "values": {"magnetic_order": "antiferromagnetic", "kind_of_order_is_decided_in_this_method": true, "net_moment_μB_per_formula_unit": 0.0, "site_moments_μB": {"Cu": [0.69, -0.69], "O1": [0.05, -0.05], "O2": [0.06, -0.06]}, "with_spin_orbit": {"sizes_of_spin_moments_μB": {"Cu": 0.69}}, "without_it_on_the_same_k_points": {"sizes_of_spin_moments_μB": {"Cu": 0.69}}, "list_of_orders": [{"order": "the ground state's order (spins opposed in none of the Cu–Cu pairs at 3.85 Å, none at 5.16 Å and all at 6.45 Å)", "energy_meV_per_magnetic_atom": -11.2}, {"order": "spins opposed in all of the Cu–Cu pairs at 3.85 Å, none at 5.16 Å and all at 6.45 Å", "energy_meV_per_magnetic_atom": -11.1}, {"order": "spins opposed in all of the Cu–Cu pairs at 3.85 Å, all at 5.16 Å and none at 6.45 Å", "energy_meV_per_magnetic_atom": -8.9}, {"order": "spins opposed in none of the Cu–Cu pairs at 3.85 Å, all at 5.16 Å and none at 6.45 Å", "energy_meV_per_magnetic_atom": -8.9}, {"order": "parallel spins", "energy_meV_per_magnetic_atom": 0}]}, "ground_state": {"method": "r²SCAN", "program": "dft", "energy_above_hull_meV_per_atom": 62}, "notes_on_the_results": {"notes": ["By their coarse meshes of k-points, the list's energies can be several meV off.", "Another structure of this formula, one from OQMD in space group Pmmm, lies 60 meV per atom below the crystal.", "Another structure of this formula, one from the Materials Project in space group P4_2/mnm, lies 22 meV per atom below the crystal.", "Spins are parallel out to 5.34 Å, and opposed in all of the Cu–Cu pairs at 6.45 Å and in all at 6.55 Å. The spins form alternating (001) layers, 6.0 Å apart.", "This is the lowest state found from ten collinear starts. The list's distances and energies, per Cu, are from rougher runs with fewer k-points, on the structure relaxed from parallel spins. With the full k-points, and relaxed only where that promised a gain, this state lies 11.2 meV per Cu below parallel spins. Relaxing this order promised next to no gain, so its structure is the one to which the parallel start relaxed. The list leaves out further states, from −5.1 up.", "By our own fit to the orders' energies, the couplings compete. So a non-collinear order, which this search leaves out, is likely to be lower.", "Without a U, the gap in r²SCAN of a compound with moments on an open d shell can be several times too narrow."]}}